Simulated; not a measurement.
{"formula": "EuNi2Si2", "space_group": "I4/mmm", "property": "magnetic moments under pressure", "method": {"name": "r²SCAN, from cells of slightly less and more volume with the shape and atoms relaxed, at 0 K", "program": "dft", "known_error": "In our tests of r²SCAN on three strongly magnetic metals, the net moment's fall with pressure was within 12% of the measured one in two of them, but three times too small in YFe₂, and in 29 crystals whose d ln m/d ln V was 1 or more, another meta-GGA found no magnetic order in half, and typically differed by a factor of two in the rest."}, "notes": ["The remaining notes are on the crystal's structure and ground state.", "r²SCAN puts Eu's filled 4f levels too high, which narrows the gap of a compound of divalent Eu or closes it, and its volume can be 5% too small. It also binds trivalent Eu too weakly, by about 0.6 eV for each Eu atom beyond its usual error, in our test against measurement.", "r²SCAN can choose the wrong magnetic order in a metal."], "values": {"log_moment_slope_with_log_volume": -0.04, "hydrostatic_bulk_modulus_GPa": 111}, "structure": {"cell": {"a": 4.004, "c": 9.702}, "sites": [["Eu", "2a", 0, 0, 0], ["Ni", "4d", 0, 0.5, 0.25], ["Si", "4e", 0, 0, 0.3677]], "relaxed_in": "r²SCAN", "starting_structure": "a calculated one from the Materials Project"}, "ground_state": {"method": "r²SCAN", "program": "dft", "energy_above_hull_meV_per_atom": 0, "magnetic_order": "antiferromagnetic"}, "notes_on_the_results": {"notes": ["With 2% less and more volume (steps of 0.02 in ln V), and the shape and atoms relaxed, in the same magnetic order, the pressure changes by +2.36 and −2.10 GPa, which is a bulk modulus of 111 GPa. Each 1% of volume changes a by 0.31% and c by 0.38%.", "The integral of the spin density's size, which is 1.43 μB per atom, changes by +0.04% when squeezed and by −0.11% when stretched, so d ln m/d ln V is −0.04."]}, "run_times": {"this_property": ["r²SCAN relaxation in a fixed cell, 6 runs (10 atoms, 576 k-points, spin-polarised): from 18 s (1 step) to 41 s (3 steps) on 16 vCPUs (AMD EPYC), summing to 3.1 min."]}}